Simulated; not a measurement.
{"reaction": "[AuBr₃(H₂O)] + Br⁻ ⇌ [AuBr₄]⁻ + H₂O", "what": "Binding of Br⁻, to give Au(III) with 4 × bromide, at a net charge of −1", "ligand": {"name": "bromide", "as_a_neutral_molecule": "HBr", "SMILES_without_its_movable_protons,_and_with_its_donors_numbered": "[Br-:1]"}, "about": "An equilibrium in water at 25 °C and infinite dilution, of the sort that decides what wet etches, cleans and polishes dissolve and keep in solution. A complex here has one central atom, and is given in its lowest form found, with whatever number of bound waters that has. Ions and ligands are crossed to fill series, so many of these species would really precipitate, polymerise or react further, or form too slowly to be seen, and none of that is considered.", "series": ["Binding of Br⁻, to give M(III) with 4 × bromide, at a net charge of −1", "Binding of L, with a charge of −1, to give Au(III) with 4 × L, at a net charge of −1", "Binding of Br⁻, to give Au(III) with n × bromide, at a net charge of +3 − n"], "method": {"solvent": "There are two models of the water, both inside a continuum. The fuller one gives each solute 12 explicit outer waters, beyond any that are bound to its centre. The other has no outer waters. The continuum has no hydrogen bonds, and hydrates small or highly charged ions too weakly, so without outer waters a reaction that neutralises charge is often too favourable by many powers of ten.", "structures": "The learned potential OrbMol-v2, with a cheap continuum and corrections from DFT, searched the number of bound waters, the donors, the protons' places, the shape and the conformation. The lowest forms were then relaxed in B3LYP-D4 by PySCF, in C-PCM water with SMD's radii, with def2-SVP on H to F, def2-TZVP on heavier atoms (less the main groups' f functions), and diffuse functions on N, chalcogens and halogens. They were ranked by their free energy in ωB97M-V, the main method, less 8 kJ/mol for each bound water, which is our estimate of its gain from outer waters. The lowest was given outer waters, as were any close second and any likely form with one or two more bound waters, which may last only among outer ones. The lowest of those was then taken, by that method and the potential's vibrations, or by DFT's own where those were in doubt. It's used in every method. The model with no outer waters uses the form from which that cluster was begun, which needn't be its own lowest. Except under its clusters, a species is described below as it is with no outer waters.", "outer_waters": "The learned potential searched about 250 arrangements of the outer waters on that form, and B3LYP-D4 relaxed the whole of the likeliest cluster in which the solute keeps its protons and ligands. Its vibrations are from one-sided differences of DFT's forces, less the potential's estimate of their anharmonic error. A solute X has the chemical potential of X(H₂O)₁₂, less that of (H₂O)₁₂ at a twelfth of the liquid's concentration. One minimum so stands for the liquid's many arrangements. Bound waters may come off as it relaxes, which leaves more than 12 outer ones, and those further ones are subtracted at water's own chemical potential. The solute's conformation isn't searched again among the waters, so it may keep an inner hydrogen bond that they would really open. A free ligand, or an ion with only water's ligands, usually has the mean of two or three independent searches. Any CCSD(T) value with outer waters is ωB97M-V's, plus what CCSD(T) changes in the reaction without them, in which each proton is for this counted as H₃O⁺ less H₂O. There is none if a species has another form among the waters.", "free_energies": "All methods share the terms for nuclear motion: a rigid rotor with B3LYP-D4's unscaled harmonic vibrations, from differences of its forces, with Grimme's free-rotor entropy for modes under about 100 cm⁻¹. Small imaginary wavenumbers, which waters' nearly free turns often give, count as real. The terms include the spin's multiplicity and the symmetry number, which for a complex and its clusters is that of its donors on the nearest ideal polyhedron, halved if it's chiral and its ligand isn't. A linear complex has the whole molecule's, if that is larger. Other forms, conformers and orbital degeneracy aren't counted. Solutes are at 1 mol/L, and water is the pure liquid.", "stand_ins": "So it searched again, with a closed-shell element standing in for the centre, for the forms and outer waters of [AuBr₄]⁻. DFT relaxed both results with the real element, and the second was taken if it was clearly lower or a new form.", "energies": "Final energies are single points by PySCF, in the def2-TZVPD basis with density fitting, in SMD's continuum of water at 25 °C, with SMD18's radii for Br and I and at least 2 Å for each metal. Elements past Kr have def2's scalar-relativistic core potentials, and there is no other relativity, no spin–orbit coupling and no counterpoise correction. The second continuum is C-PCM, with 1.2 times the van der Waals radii (1.32 Å for H, and at least 2.4 Å for metals) and no surface tensions. The values in a vacuum are on the same structures. There most ions with two or more negative charges don't bind their last electrons, which only the basis holds in. CCSD(T) is a composite estimate of its basis limit in a vacuum, with ωB97M-V's solvation energy added: Hartree–Fock in quadruple zeta, MP2's correlation extrapolated from triple and quadruple zeta (both by PySCF), and Psi4's DLPNO-CCSD(T) less its local MP2 in triple zeta, with its normal cut-offs, but for a tight one on pairs and looser ones on triples. The bases are jun-cc-pV(n+d)Z for H, B to F and Al to Cl, cc-pwCVnZ for the d block, and aug-cc-pwCVnZ less its highest diffuse shell for the heavier p block, with core potentials from Cu on. The d block's outer cores and the heavier p block's d shells are correlated, and other cores are frozen. On 14 small reactions of ours, the local approximation was 0.014 eV (0.6% of their mean size) from canonical CCSD(T) on average, and at most 0.04 eV (3%), and bound every complex a little too weakly.", "water": "With outer waters, a water molecule's chemical potential is the step from (H₂O)₁₂ to (H₂O)₁₃, by the means of about 16 searches of each. Without them, it's that of one molecule in the continuum, at 55.34 mol/L.", "properties": "Charges, spins and Wiberg's bond orders are of ωB97M-V's orbitals in SMD, in intrinsic atomic orbitals that are built on the free atoms' Hartree–Fock orbitals. The frontier levels are that calculation's too, where the lowest empty one is often a diffuse state, and the dipole is about the centre of mass.", "tests": "Of 464 species that were searched again with twice the starts, 13 came out over 14 kJ/mol lower with outer waters, which is 2.5 powers of ten in a constant, and 13 as much higher. The largest fall was 25 kJ/mol. Of 925 searches of outer waters on ions that had several, 1 ended over 25 kJ/mol above their middle one, or the lower of two. Such a stray is left out, but wouldn't be noticed in a complex with a ligand, which nearly always has only one. In 189 reactions with no outer waters, ωB97M-V/def2-QZVPPD was 2.9 kJ/mol from the main method on average (4.2% of their free energies' mean size). In 189 reactions with no outer waters, ωB97M-V by Psi4 was 0.9 kJ/mol from the main method on average (1.3% of their free energies' mean size).", "runs": "The runs below include those on rival forms, whose warnings needn't apply to the forms that are used."}, "results": [{"model": "with 12 outer waters", "equation": "[AuBr₃(H₂O)] + Br⁻ ⇌ [AuBr₄]⁻ + H₂O", "known_error": "Against 553 binding constants that were measured, or follow from measured constants, ωB97M-V's values with 12 outer waters were 2.5 powers of ten off on average (50% of their mean size), with a mean error of +1.8. The other methods' average misses were: PBE0-D3(BJ) 3.3, r²SCAN-D4 2.9, CCSD(T) 2.5 (on 131). Between like-charged cases that differ only in the ion or the ligand, the 2741 changes were off by 67% of their measured mean size, and 92% of the 1754 of a power of ten or more had the right sign. Within one oxidation state, the 2708 changes were off by 67% of their measured mean size, and 92% of the 1736 of a power of ten or more had the right sign. The check of ωB97M-V, whose marks were 2 powers of ten, 50% and 85%, was missed. For the 270 with a ligand that we class, like this one, as binding by one donor, the mean error was +0.3, with a standard deviation of 1.9. For the 16 with this case's charges, the mean error was −0.1, with a standard deviation of 2.0. For the 9 with this ligand, the mean error was −0.7, with a standard deviation of 1.3. Too few have this ion to give an error for those.", "scatter": "Independent searches of one solute's outer waters scatter by about 6 kJ/mol, which here is a standard deviation of about 1.5 in the value.", "log₁₀ K of binding": {"ωB97M-V": 6.7, "PBE0-D3(BJ)": 6.6, "r²SCAN-D4": 4.9, "CCSD(T)": 8.0}, "agreement": "The 4 methods agree in sign, and span 3.1, or 46% of ωB97M-V's value. They share the structures and the model of the water, whose errors aren't in that spread."}, {"model": "with no outer waters", "equation": "[AuBr₃(H₂O)] + Br⁻ ⇌ [AuBr₄]⁻ + H₂O", "known_error": "Against 553 binding constants that were measured, or follow from measured constants, ωB97M-V's values with no outer waters were 9.3 powers of ten off on average (185% of their mean size), with a mean error of +9.3. The other methods' average misses were: PBE0-D3(BJ) 10.0, r²SCAN-D4 10.1, LC-ωPBE-D3(BJ) 10.4, CCSD(T) 9.1 (on 188). Between like-charged cases that differ only in the ion or the ligand, the 2741 changes were off by 121% of their measured mean size, and 93% of the 1754 of a power of ten or more had the right sign. Within one oxidation state, the 2708 changes were off by 120% of their measured mean size, and 93% of the 1736 of a power of ten or more had the right sign. The check of ωB97M-V, whose marks were 2 powers of ten, 50% and 85%, was missed. For the 270 with a ligand that we class, like this one, as binding by one donor, the mean error was +6.9, with a standard deviation of 5.1. For the 16 with this case's charges, the mean error was +8.7, with a standard deviation of 4.2. For the 9 with this ligand, the mean error was +8.0, with a standard deviation of 1.6. Too few have this ion to give an error for those.", "log₁₀ K of binding": {"ωB97M-V": 15.5, "PBE0-D3(BJ)": 16.7, "r²SCAN-D4": 15.8, "LC-ωPBE-D3(BJ)": 15.8, "CCSD(T)": 16.9}, "agreement": "The 5 methods agree in sign, and span 1.4, or 9% of ωB97M-V's value. They share the structures and the model of the water, whose errors aren't in that spread.", "in_another_continuum": {"ωB97M-V in C-PCM": 13.6}}], "free_energy's_parts_kJ_per_mol": {"ωB97M-V energy in a vacuum": -201.2, "ωB97M-V SMD solvation": 114.3, "B3LYP-D4 nuclear motion, with spin and symmetry": -1.6, "total with no outer waters": -88.5, "ωB97M-V change to the model with outer waters": 50.5, "total with 12 outer waters": -38.0}, "species": [{"species": "[AuBr₃(H₂O)]", "spin": "singlet", "spins_tried": ["singlet"], "coordination_number": 4, "shape": "square planar", "opposite_each_other": ["Br and Br", "Br and H₂O"], "bonds_to_the_centre": [{"donor": "Br", "B3LYP-D4_lengths_Å": [2.415, 2.477, 2.477], "ωB97M-V_bond_orders": [0.64, 0.45, 0.45]}, {"donor": "H₂O", "B3LYP-D4_lengths_Å": [2.132], "ωB97M-V_bond_orders": [0.22]}], "ωB97M-V_charges_e": {"Au": 1.05, "Br, on average": -0.41, "H₂O": 0.19}, "most_positive_proton": {"on": "O", "ωB97M-V_charge_e": 0.454, "B3LYP-D4_bond_length_Å": 0.977}, "ωB97M-V_levels_eV": {"highest filled": -9.9, "lowest empty": -2.72}, "ωB97M-V_dipole_D": 7.59, "ωB97M-V_SMD_solvation_energy_kJ_per_mol": -70.2, "CCSD_T1_diagnostic": 0.0104, "B3LYP-D4_zero_point_energy_kJ_per_mol": 72.2, "symmetry_number": 2, "searched": {"relaxations by the learned potential": 352, "constitutions ranked by DFT": 6, "forms that DFT began to relax": 4}, "its_clusters_with_outer_waters": [{"hydrogen_bonds_given_to_the_outer_waters": 2, "hydrogen_bonds_taken_from_them": 3, "ωB97M-V_charge_on_them_e": 0.16, "B3LYP-D4_bonds_to_the_centre_Å": {"Br": [2.431, 2.483, 2.485], "H₂O": [2.076]}, "ωB97M-V_chemical_potential_less_that_with_no_outer_waters_kJ_per_mol": 2.3}]}, {"species": "Br⁻", "spin": "singlet", "ωB97M-V_most_negative_donor's_charge_e": -1.0, "ωB97M-V_levels_eV": {"highest filled": -8.432, "lowest empty": 1.622}, "ωB97M-V_dipole_D": 0.0, "ωB97M-V_SMD_solvation_energy_kJ_per_mol": -253.0, "CCSD_T1_diagnostic": 0.0053, "B3LYP-D4_zero_point_energy_kJ_per_mol": 0.0, "symmetry_number": 1, "its_clusters_with_outer_waters": [{"hydrogen_bonds_given_to_the_outer_waters": 0, "hydrogen_bonds_taken_from_them": 4, "ωB97M-V_charge_on_them_e": -0.25, "ωB97M-V_chemical_potential_less_that_with_no_outer_waters_kJ_per_mol": -22.8}, {"hydrogen_bonds_given_to_the_outer_waters": 0, "hydrogen_bonds_taken_from_them": 5, "ωB97M-V_charge_on_them_e": -0.27, "ωB97M-V_chemical_potential_less_that_with_no_outer_waters_kJ_per_mol": -19.4}, {"hydrogen_bonds_given_to_the_outer_waters": 0, "hydrogen_bonds_taken_from_them": 4, "ωB97M-V_charge_on_them_e": -0.24, "ωB97M-V_chemical_potential_less_that_with_no_outer_waters_kJ_per_mol": -23.0}]}, {"species": "[AuBr₄]⁻", "spin": "singlet", "spins_tried": ["singlet"], "coordination_number": 4, "shape": "square planar", "bonds_to_the_centre": [{"donor": "Br", "B3LYP-D4_lengths_Å": [2.49, 2.49, 2.49, 2.49], "ωB97M-V_bond_orders": [0.44, 0.44, 0.44, 0.44]}], "ωB97M-V_charges_e": {"Au": 0.94, "Br, on average": -0.48}, "ωB97M-V_levels_eV": {"highest filled": -9.246, "lowest empty": -2.29}, "ωB97M-V_dipole_D": 0.0, "ωB97M-V_SMD_solvation_energy_kJ_per_mol": -178.1, "CCSD_T1_diagnostic": 0.0097, "B3LYP-D4_zero_point_energy_kJ_per_mol": 7.5, "B3LYP-D4_symmetric_stretch_of_the_bonds_to_the_centre_cm⁻¹": 194, "symmetry_number": 8, "searched": {"relaxations by the learned potential": 704, "constitutions ranked by DFT": 6, "forms that DFT began to relax": 4}, "B3LYP-D4_harmonic_wavenumbers_cm⁻¹": "42 92 96 98 99 178 194 230 230", "B3LYP-D4_atoms_Å": "Au 0.000 0.000 0.000; Br -0.750 -2.212 0.862; Br -1.348 -0.347 -2.065; Br 1.347 0.348 2.065; Br 0.752 2.211 -0.863", "its_clusters_with_outer_waters": [{"hydrogen_bonds_given_to_the_outer_waters": 0, "hydrogen_bonds_taken_from_them": 4, "ωB97M-V_charge_on_them_e": -0.13, "B3LYP-D4_bonds_to_the_centre_Å": {"Br": [2.482, 2.484, 2.491, 2.492]}, "ωB97M-V_chemical_potential_less_that_with_no_outer_waters_kJ_per_mol": 22.1}], "the_first_cluster's_B3LYP-D4_atoms_Å": "Au 0.000 0.000 0.000; Br -0.370 -1.944 1.513; Br -1.877 -0.746 -1.446; Br 1.821 0.833 1.483; Br 0.467 1.856 -1.580; O 2.565 5.058 2.480; H 2.572 4.338 3.128; H 1.616 5.340 2.419; O -2.464 -0.294 3.725; H -1.781 -0.755 3.205; H -3.158 -0.043 3.056; O -1.461 4.853 -2.540; H -2.010 5.635 -2.700; H -0.775 5.152 -1.895; O 2.611 4.206 -0.135; H 2.667 4.431 0.827; H 2.263 3.299 -0.163; O -4.261 0.412 1.845; H -3.906 1.269 1.479; H -5.133 0.631 2.208; O -0.060 5.734 2.034; H -0.401 4.814 2.144; H 0.028 5.839 1.061; O -0.819 3.094 2.246; H -0.045 2.585 1.952; H -1.019 2.750 3.156; O -1.491 2.076 4.660; H -0.734 1.897 5.239; H -1.817 1.185 4.375; O -3.227 2.711 0.917; H -2.330 2.830 1.304; H -3.111 2.718 -0.064; O -3.010 2.698 -1.832; H -2.424 3.454 -2.088; H -2.489 1.899 -2.015; O -3.453 -1.973 5.697; H -3.105 -1.366 5.003; H -3.469 -1.437 6.504; O 0.446 5.764 -0.749; H 0.777 6.617 -1.068; H 1.256 5.205 -0.613"}], "run_times": ["a search by a learned potential (OrbMol-v2, with a cheap continuum), with single points by B3LYP-D4 in C-PCM water in PySCF, 3 runs (3 to 10 atoms): 18 to 62 s each on 8 vCPUs (AMD EPYC, Intel Xeon).", "relaxation of the likeliest forms by B3LYP-D4 in C-PCM water, in PySCF, 3 runs (5 to 7 atoms): 71 to 150 s each on 8 vCPUs (AMD EPYC).", "a search by a learned potential (OrbMol-v2, with a cheap continuum), with single points and forces by B3LYP-D4 in C-PCM water in PySCF, 2 runs (7 to 8 atoms): 66 to 77 s each on 8 vCPUs (AMD EPYC).", "relaxation of the likeliest forms by B3LYP-D4 in C-PCM water, in PySCF (3 atoms): 17 s on 4 vCPUs (AMD EPYC).", "vibrations by B3LYP-D4 in C-PCM water, in PySCF, 3 runs (3 to 7 atoms): 5 to 342 s each on 4 vCPUs (AMD EPYC).", "def2-TZVPD single points in PySCF, in four functionals in SMD water, and in ωB97M-V also in C-PCM and a vacuum, 5 runs (1 to 7 atoms): 11 to 202 s each on 4 vCPUs (AMD EPYC).", "a search of outer waters by a learned potential (OrbMol-v2, with a cheap continuum), 5 runs (37 to 43 atoms): 300 to 877 s each on 32 vCPUs (AMD EPYC, Intel Xeon).", "relaxation with outer waters by B3LYP-D4 in C-PCM water, in PySCF, 6 runs (37 to 43 atoms): 309 to 1,554 s each on 16 vCPUs (AMD EPYC).", "vibrations with outer waters by B3LYP-D4 in C-PCM water, in PySCF, 7 runs (37 to 43 atoms): 790 to 1,865 s each on 32 vCPUs (AMD EPYC, Intel Xeon).", "def2-TZVPD single points in PySCF, in three functionals in SMD water, 2 runs (41 to 43 atoms): 1,160 to 1,203 s each on 16 vCPUs (AMD EPYC, Intel Xeon).", "single point by B3LYP-D4 in C-PCM water, in PySCF (1 atoms): 13 s on 4 vCPUs (AMD EPYC).", "def2-TZVPD single points in PySCF, in three functionals in SMD water, 3 runs (37 atoms): 606 to 923 s each on 8 vCPUs (AMD EPYC).", "a search by a learned potential (OrbMol-v2, with a cheap continuum and a closed-shell stand-in for the centre), with single points by B3LYP-D4 in C-PCM water in PySCF (5 atoms): 49 s on 8 vCPUs (AMD EPYC).", "a search by a learned potential (OrbMol-v2, with a cheap continuum and a closed-shell stand-in for the centre), with single points and forces by B3LYP-D4 in C-PCM water in PySCF (5 atoms): 66 s on 8 vCPUs (AMD EPYC).", "a search of outer waters by a learned potential (OrbMol-v2, with a cheap continuum), with a closed-shell stand-in for the centre (41 atoms): 671 s on 32 vCPUs (AMD EPYC)."]}